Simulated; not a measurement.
{"series": "Si on Be's site in BeO, at each charge, as a scatterer of heat", "what_changes": "the charge", "about": "These values are gathered from the members' own records, and the series may have further members that aren't given here. A pair of members is compared in the methods that have both. The methods disagree on it if two put it in opposite orders, each by more than any stated margin, and it's otherwise too close to tell if one is within that margin. Signs are counted likewise. A percentage is null where the mean size is within the margin. Agreement between methods doesn't show that they're right.", "quantities": [{"quantity": "the thermal resistivity that 1e20 defects per cm³ add at 300 K, in m K/kW", "methods_and_checks": ["Each value is from VASP's force constants in that method, our T-matrix for one defect, and phono3py's Boltzmann equation, with our own sum over the three lowest branches. HSE06 and PBEsol take part of their force constants from r²SCAN, so the three aren't independent. Scattering by free carriers is left out, and for dopants that give them the measured added resistivity is typically four times r²SCAN's. For other impurities r²SCAN's is typically off by a factor of 1.6, either way. Both missed our pass mark of 1.5. Defects nearly always lower the conductivity, so the tally of signs says little here."], "members": [{"member": "a charge of +2", "note": "It's rough in PBEsol, for a reason that its own record gives.", "r²SCAN": 2.52, "HSE06": 2.4, "PBEsol": 2.27}, {"member": "a charge of 0", "note": "It's rough in PBEsol, for a reason that its own record gives.", "r²SCAN": 5.48, "HSE06": 5.07, "PBEsol": 5.51}], "agreement": {"all methods": {"on_each_member's_sign": {"agree": 2, "disagree": 0}, "on_each_pair's_order": {"agree": 1, "disagree": 0}}, "HSE06 against r²SCAN": {"on_each_member's_sign": {"agree": 2, "disagree": 0}, "on_each_pair's_order": {"agree": 1, "disagree": 0}, "mean_difference": -0.265, "mean_absolute_difference_as_percent_of_the_mean_size": 6.6, "mean_absolute_difference_in_changes_between_members_as_percent_of_their_mean_size": 9.8}, "PBEsol against r²SCAN": {"on_each_member's_sign": {"agree": 2, "disagree": 0}, "on_each_pair's_order": {"agree": 1, "disagree": 0}, "mean_difference": -0.11, "mean_absolute_difference_as_percent_of_the_mean_size": 3.5, "mean_absolute_difference_in_changes_between_members_as_percent_of_their_mean_size": 9.5}}}, {"quantity": "the fall in the conductivity, as a mean over directions, at 300 K with 1e20 defects per cm³, in per cent", "methods_and_checks": ["Each value is from VASP's force constants in that method, our T-matrix for one defect, and phono3py's Boltzmann equation, with our own sum over the three lowest branches. HSE06 and PBEsol take part of their force constants from r²SCAN, so the three aren't independent. Scattering by free carriers is left out, and for dopants that give them the measured added resistivity is typically four times r²SCAN's. For other impurities r²SCAN's is typically off by a factor of 1.6, either way. Both missed our pass mark of 1.5. Defects nearly always lower the conductivity, so the tally of signs says little here."], "members": [{"member": "a charge of +2", "note": "It's rough in PBEsol, for a reason that its own record gives.", "r²SCAN": 46.8, "HSE06": 47.5, "PBEsol": 45.4}, {"member": "a charge of 0", "note": "It's rough in PBEsol, for a reason that its own record gives.", "r²SCAN": 65.6, "HSE06": 65.7, "PBEsol": 66.9}], "agreement": {"margin": 1.0, "all methods": {"on_each_member's_sign": {"agree": 2, "disagree": 0}, "on_each_pair's_order": {"agree": 1, "disagree": 0}}, "HSE06 against r²SCAN": {"on_each_member's_sign": {"agree": 2, "disagree": 0}, "on_each_pair's_order": {"agree": 1, "disagree": 0}, "mean_difference": 0.4, "mean_absolute_difference_as_percent_of_the_mean_size": 0.7, "mean_absolute_difference_in_changes_between_members_as_percent_of_their_mean_size": 3.2}, "PBEsol against r²SCAN": {"on_each_member's_sign": {"agree": 2, "disagree": 0}, "on_each_pair's_order": {"agree": 1, "disagree": 0}, "mean_difference": -0.05, "mean_absolute_difference_as_percent_of_the_mean_size": 2.4, "mean_absolute_difference_in_changes_between_members_as_percent_of_their_mean_size": 14.4}}}, {"quantity": "the guest's mean stiffness against being moved alone, as a change in per cent from that of the atom that it replaces", "methods_and_checks": ["Each value is from VASP's force constants in that method, our T-matrix for one defect, and phono3py's Boltzmann equation, with our own sum over the three lowest branches. HSE06 and PBEsol take part of their force constants from r²SCAN, so the three aren't independent. Scattering by free carriers is left out, and for dopants that give them the measured added resistivity is typically four times r²SCAN's. For other impurities r²SCAN's is typically off by a factor of 1.6, either way. Both missed our pass mark of 1.5."], "members": [{"member": "a charge of +2", "note": "It's rough in PBEsol, for a reason that its own record gives.", "r²SCAN": 187.0, "HSE06": 176.0, "PBEsol": 167.0}, {"member": "a charge of 0", "note": "It's rough in PBEsol, for a reason that its own record gives.", "r²SCAN": 79.0, "HSE06": 74.0, "PBEsol": 55.0}], "agreement": {"margin": 2.0, "all methods": {"on_each_member's_sign": {"agree": 2, "disagree": 0}, "on_each_pair's_order": {"agree": 1, "disagree": 0}}, "HSE06 against r²SCAN": {"on_each_member's_sign": {"agree": 2, "disagree": 0}, "on_each_pair's_order": {"agree": 1, "disagree": 0}, "mean_difference": -8.0, "mean_absolute_difference_as_percent_of_the_mean_size": 6.0, "mean_absolute_difference_in_changes_between_members_as_percent_of_their_mean_size": 5.6}, "PBEsol against r²SCAN": {"on_each_member's_sign": {"agree": 2, "disagree": 0}, "on_each_pair's_order": {"agree": 1, "disagree": 0}, "mean_difference": -22.0, "mean_absolute_difference_as_percent_of_the_mean_size": 16.5, "mean_absolute_difference_in_changes_between_members_as_percent_of_their_mean_size": 3.7}}}]}